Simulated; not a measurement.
{"material": "amorphous SiO₂/largely crystalline HfO₂ with an oxide layer of 50% Ce and 50% Ga", "family": "dipole layers between amorphous silica and largely crystalline hafnia", "design": {"dopant": "Ce", "codopant": "Ga", "share": 50}, "added_cations_1e14_per_cm2": {"Ce": 3.63, "Ga": 3.63}, "method": "Learned potentials made this structure. NEP89 quenched the two films, and PET-MAD relaxed them, and then, with every mass set to 25 u, melted the middle of the stack at 5000 K, held it at 3200 K for 4.5 ps, cooled it to 1400 K in 9 ps and then to 100 K, and relaxed it. r²SCAN in our DFT code at 500 eV (PAW, Γ point, dipole correction) then relaxed it for up to 12 steps, towards 0.12 eV/Å. Atoms tagged 0 stayed where the potentials put them, and those tagged 2 moved as one body. The undoped stacks' and crystalline oxides' values were calculated beforehand in our DFT code, with the same PAW files. A threshold shift is the vacuum step of a blank, which is the same stack with a layer of HfO₂, less this stack's.", "check_against_measurements": {"summary": "This method missed its check against measured shifts twice. At first, against the stack with no layer, only three of La, Al, Y, Mg and Sc had the right sign, where four were asked. The blank was brought in after that, and Ti, Ta, Sr and three lanthanides were tried, the last with Y standing in for them in the melt. Differences between layers were then 0.32 V off (root mean square), where 0.25 was allowed and predicting no change gives 0.44. Against the blank, ten of the 11 shifts were too negative, and two of the three measured as positive weren't reproduced. The most negative shift was about twice the largest reported for it, and for the four new elements with negative measured shifts, differences were no better than predicting none. So the check supports a large change's direction, and not its size. Most measured doses are unknown, and two values are inferred from abstracts. The other elements, and the gap, thickness and energy, are unchecked.", "properties": {"threshold shift": {"bar": "missed, with differences between layers 0.32 V off, where 0.25 was allowed and predicting no change gives 0.44, and two of three measured positive shifts not reproduced", "least_change_taken_as_resolved": "0.75 V"}}}, "limits": "There is no silicon channel, gate metal or fixed charge, and the layer was put at the interface by hand. The potentials have no explicit long-range electrostatics. PET-MAD's energies favour large dipoles more than r²SCAN's do, so it probably exaggerates differences between layers. The slab's free faces can set its gap. The melt's height is fixed by an assumed volume for each oxide, which the added thickness mostly repeats.", "zero_of_the_shifts": "The blank only adds HfO₂ to HfO₂, which should shift nothing, yet its vacuum step lies 0.26 ± 0.05 V from that of the stack with no layer, for an unknown cause. So the zero of these shifts is unsure by about that much, and those from the blank were mostly more negative than the measured ones. This layer's mean shift is negative from the blank and positive from the stack with no layer, so the calculation doesn't show which way it moves a threshold.", "cells": 126, "threshold_shift_V": {"mean": -0.253, "standard_error": 0.059}, "added_thickness_angstrom": {"mean": 2.535, "standard_error": 0.024}, "slab_gap_r2SCAN_plus_HSE06_opening_eV": {"mean": 2.777, "standard_error": 0.04}, "energy_per_cation_from_crystalline_oxide_eV": {"mean": 0.415, "standard_error": 0.033}, "single_cells_shifts_V": [-0.14, -0.57, 0.52, -0.79, -1.32, 0.51, 0.52, 0.34, -1.44, -1.04, -0.96, -1.35, -1.25, -0.09, 0.46, -0.57, -0.36, -0.08, 0.72, 0.69, -0.03, -1.26, 0.24, -0.36, -0.97, 0.18, -0.9, -0.7, 0.41, 0.04, 0.34, -0.08, 0.68, 1.17, -0.14, 0.11, -0.32, -0.89, -1.16, -0.1, 1.23, 0.01, 0.07, -0.46, 0.95, -1.15, 0.73, 0.59, -0.36, -0.42, 0.21, -0.05, 0.09, -1.27, -1.46, -0.7, 0.35, -0.02, -1.58, -0.72, -1.54, -0.39, -1.03, -0.36, -0.27, -0.68, -0.63, -0.23, -0.39, -0.17, 0.21, 1.37, -0.87, -0.53, -0.58, 0.05, -0.87, -0.5, 0.28, 0.02, -0.04, -0.01, -1.04, -1.28, -0.34, 0.01, 0.43, 0.03, -1.29, 0.67, -0.19, 0.12, 0.02, 0.14, -0.27, -0.57, -0.93, 0.2, -2.1, -0.62, -0.26, 0.44, -0.32, -1.3, 0.15, 0.15, 0.65, 0.39, -0.25, 0.26, -0.68, -0.6, -0.9, 0.86, -0.84, -0.39, -0.77, 0.16, -0.12, -0.06, -0.2, -0.47, -0.77, 0.18, 1.2, -0.29], "report": "Means over 126 cells, each ± its standard error. Learned potentials melted, quenched and relaxed them, and r²SCAN relaxed their middles further.\nLeft out: 2 because the gap was under 0.2 eV.\nThreshold shift from the blank: −0.25 ± 0.06 V. Single cells scatter by 0.67 V, with quartiles of −0.70, −0.21 and +0.17 V.\nThat is a dipole of −0.09 ± 0.02 D for each added cation, counted positive where the hafnia's side is positive.\nFrom the stack with no layer, the shift would be +0.02 ± 0.07 V. The check against measurements didn't settle which zero is better. The two zeros give opposite signs here.\nFormal ionic charges on the same atoms, with no electronic screening, would give −1.63 ± 0.33 V from the blank.\nIn 4 of the cells, HSE06 at fixed atoms moves the shift by −0.04 ± 0.01 V. That isn't included.\nNo measured shift was compared for Ce.\nNo measured shift was compared for Ga.\nCe: effective coordination number 4.7, with Ce–O bonds of 2.21 Å. Of its oxygens, 37% also bind Si and 56% Hf. Its depths have a standard deviation of 2.0 Å.\nGa: effective coordination number 4.1, with Ga–O bonds of 1.87 Å. Of its oxygens, 36% also bind Si and 56% Hf. Its depths have a standard deviation of 2.1 Å.\nAgainst the stack with no layer, Si–O–Si bridges change by −2.6 ± 0.2 a cell, and oxygens on just one Si by +5.4 ± 0.4. Against the blank, whose HfO₂ itself opens about two bridges, they change by −0.6 ± 0.2 and +1.4 ± 0.4.\nThickness added to the stack with no layer: +2.53 ± 0.02 Å. The melt was held 2.51 Å taller, by an assumed 34.6 Å³ for each added cation with its oxygen, so this thickness mostly repeats an input.\nGap of the whole slab: 2.78 ± 0.04 eV, against 5.09 in the blank. It is r²SCAN's mean of 1.27 eV, plus the 1.51 eV that HSE06 adds in 4 of the cells.\nIn r²SCAN the highest filled state lies 94% on O, with 31% in the two unmelted outer layers. In r²SCAN the lowest empty state lies 96% on Ce, with 0% in the two unmelted outer layers. A state's shares are as our DFT code divides it among the atoms, and another division would give other shares.\nEnergy to take in a cation from CeO₂ (space group 225, relaxed in r²SCAN in VASP) and Ga₂O₃ (space group 12, relaxed in r²SCAN in VASP): +0.41 ± 0.03 eV. It includes what the fast quench leaves in the glass.\nr²SCAN's root mean square force on the melted atoms was 0.24 eV/Å before it relaxed them. The largest force left in a cell has a median of 0.10 eV/Å, and is at most 2.14.", "run_times": ["melt and quench of 2 cells with the learned potential PET-MAD, 64 runs (166 atoms): 2,570 to 5,156 s each on 4 vCPUs (AMD EPYC, Intel Xeon).", "r²SCAN relaxation in our DFT code, 128 runs (166 atoms): 388 to 4,850 s each on 16 vCPUs (AMD EPYC, Intel Xeon).", "HSE06 single point in our DFT code, 4 runs (166 atoms): 879 to 1,239 s each on 16 vCPUs (AMD EPYC, Intel Xeon)."]}